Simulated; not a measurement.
{"formula": "Ba2Ga6O11", "space_group": "Pnnm", "property": "point defect", "of": {"defect": "K on Ba's site", "site": ["Ba", "4g", 0.0335, 0.155, 0]}, "method": {"name": "r²SCAN supercell at one k-point, searched from several starting structures in PBEsol, corrected for its size, and set against HSE06's band edges", "program": "VASP 6.6.1, with our DFT code for the band edges and the permittivity, and pydefect 0.10.1 for the correction", "known_error": "Twenty-four acceptors' levels were 0.26 eV from measured ones on average, and mostly too deep, and localised holes were up to 0.8 eV too deep; formation energies were 0.5 eV off for Schottky and Frenkel pairs, nearly all in halides, and a like calculation of neutral oxygen vacancies was 0.8 eV off."}, "notes": ["Charges from +1 to −1 were calculated, in a supercell of 152 atoms whose images lie 10.2 Å apart. There, at one mean-value k-point, away from Γ, VASP relaxed eleven defect structures with PBEsol, and then, with r²SCAN, the best at each charge that the defect held. A relaxation stops, often at its first step in the second functional, once it is predicted to gain under 4 meV more in the first or 8 meV in the second, and that gain is counted. One that runs out of steps may have up to 50 meV left. The size correction (after Kumagai and Oba) uses a static permittivity of 11.5 to 13.1 by axis. Of two sites it is on the one that is lowest at a charge of −1, by 0.02 eV in PBEsol. Its other charges were started only there, and on another site its levels may differ.", "The remaining notes are on the crystal's structure and ground state.", "The gap in r²SCAN is typically 20 to 30% too narrow, by our tests."], "caution": "Some of these results are doubtful; see the notes after them.", "values": {"host_band_gap_eV": 4.54, "stable_charges": [0, -1], "further_charges_may_be_stable": true, "transition_levels": [{"charges": "0/-1", "above_valence_band_eV": 1.21, "below_conduction_band_eV": 3.32, "kind": "hole localised at the defect"}], "formation_energy_with_fermi_level_at_valence_band_top_eV": {"+1": 2.16, "0": 1.27, "-1": 2.48}, "formation_energy_with_fermi_level_in_mid_gap_eV": 0.21, "growth_for_these_energies": {"favours_the_defect": "most", "chemical_potentials_from_elements_at_0_K_eV": {"K": -2.34, "Ba": -5.51}, "in_equilibrium_with": ["O₂ gas at 1000 K and 1 bar", "solid BaGa₄O₇ (structure by analogy)", "solid KGaO₂ from the Materials Project"]}, "unpaired_electrons": {"0": 1, "-1": 0}, "capture_of_a_carrier": {"charge_before": 0, "captures": "electron", "zero_phonon_line_eV": 3.32, "relaxation_energy_eV": 1.16, "mean_phonon_energy_meV": 58, "huang_rhys_factor": 19.9, "classical_barrier_to_nonradiative_capture_eV": 1.0, "emission_peak_if_radiative_eV": 2.16, "emission_width_at_300_K_eV": 0.68}}, "structure": {"cell": {"a": 5.096, "b": 22.998, "c": 8.805}, "sites": [["Ba", "4g", 0.0335, 0.155, 0], ["Ba", "4g", 0.3936, 0.6402, 0], ["Ga", "2a", 0, 0, 0], ["Ga", "2c", 0, 0.5, 0], ["Ga", "4e", 0, 0, 0.3328], ["Ga", "8h", 0.0103, 0.4272, 0.3207], ["Ga", "8h", 0.1137, 0.2868, 0.2058], ["O", "4g", 0.0605, 0.2989, 0], ["O", "4g", 0.3275, 0.0546, 0], ["O", "4g", 0.3279, 0.456, 0], ["O", "8h", 0.0063, 0.6529, 0.3208], ["O", "8h", 0.0278, 0.7835, 0.2632], ["O", "8h", 0.1442, 0.951, 0.1633], ["O", "8h", 0.1777, 0.548, 0.1576]], "relaxed_in": "r²SCAN", "starting_structure": "a calculated one from the Materials Project"}, "ground_state": {"method": "r²SCAN", "program": "our DFT code", "energy_above_hull_meV_per_atom": 0, "magnetic_order": "none"}, "notes_on_the_results": {"notes": ["Aligned by the mean electrostatic potential, HSE06's valence-band top lies 0.76 eV below r²SCAN's, and its conduction-band bottom 0.34 eV above r²SCAN's, whose gap is 3.44 eV with the supercell's settings. Unless it is said below, a deep level stays put while those edges move, so its depth changes by that edge's shift.", "At the level (0/−1) the hole is localised on a pair of O that were 2.69 Å apart. Its energy is taken from the orbital that it empties, in the distorted cell with that orbital filled, since r²SCAN would spread it out, and moves with the valence-band top from r²SCAN to HSE06. It isn't known whether the defect can turn positive, since no starting structure put a second hole into the first one's distortion.", "At a charge of −1, it has 10 O at 2.77 to 3.44 Å, where Ba had 10 O at 2.73 to 3.31 Å. At a charge of 0 the defect has the localised hole. It is shared by two O, which close from 2.69 to 2.41 Å and hold 44% and 42% of its orbital.", "At a charge of 0 the defect can capture an electron from the conduction-band bottom, which frees 3.32 eV. The atoms then move, by 2.9 amu^½ Å in mass-weighted distance, and give 1.16 eV to phonons, so the emission peaks at 2.16 eV. Of that relaxation, 0.17 eV is the correction for the cell's size, mostly for the ions' polarisation beyond it. The motion and its forces are only those within the cell. By the forces that set off that motion, the phonons' mean energy is 58 meV, and so the Huang–Rhys factor is 20. That makes the band 0.61 eV wide at half its height in the cold, and 0.68 eV at 300 K. The two states' parabolas cross 1.0 eV up, which is the classical barrier to capture without light. Any error in HSE06's gap passes into these energies. Stiff modes rule the phonons' mean energy, so the Huang–Rhys factor is a lower bound. In our tests in GaN, this method's emission peaks were 0.15 to 0.9 eV too low.", "By this method a hole also traps itself in the perfect crystal, by 0.99 eV, so no more than the rest of its depth binds it to the defect.", "O₂ is taken as no richer than at 1000 K and 1 bar, and all else is at 0 K. With the Fermi level less than 2.06 eV below the conduction-band bottom its energy is below zero, so it would form until it had pushed the Fermi level back.", "Only the nearest neighbours are listed, so longer bonds may be left out. HSE06 often makes so wide a gap too narrow, by a few tenths of an eV or, in the widest, by over 2 eV, so levels may lie further from one edge or both than is given, and one just inside the true gap may be missed. The edges' error also passes into the formation energies of charged states, and of those with a shallow or localised carrier."]}, "run_times": {"this_property": ["Our DFT code, r²SCAN single point (76 atoms, 15 k-points): 15 s on 16 vCPUs (AMD EPYC).", "Our DFT code, HSE06 single point with band energies (76 atoms, 6 k-points, bands at 1 k-point): 6.0 min on 32 vCPUs (Intel Xeon).", "Our DFT code, r²SCAN single point with band energies (76 atoms, 24 k-points, bands at 4 k-points): 31 s on 16 vCPUs (AMD EPYC).", "Our DFT code, r²SCAN DFPT Γ-point phonons, permittivity and Born charges with their ground state (76 atoms, 15 k-points, further k-points of its own for the field's response): 10 min on 16 vCPUs (AMD EPYC).", "pydefect, finite-size charge corrections, 20 runs: 2 to 5 s each on 4 vCPUs, summing to 64 s.", "Its runs, timed or not, include those on the perfect crystal, and any on an element, but not those behind its hull of competing phases."]}}